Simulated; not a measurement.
{"formula": "MgSn3Se4", "space_group": "R-3m", "property": "orbital make-up of the electronic states", "method": {"name": "r²SCAN+rVV10, with Löwdin's projections of the states", "program": "our DFT code", "known_error": "In our tests on 61 crystals, our DFT code and VASP agreed within 0.05 eV on a centre and 1 point on a share nine times in ten, but another choice of orbitals often changes a share by 10 to 60% of itself, and typically moves a centre by 0.1 eV, or by 0.3 for an early metal's d and 0.7 for a metal's p."}, "notes": ["Our DFT code projects the states on free atoms' orbitals, made orthogonal by Löwdin's method, and our own script averages over energy, so counts and shares are approximate.", "A shell's centre is the mean energy of the middle 80% of its filled states, over all its element's atoms, and its marks are the means around their 10% and 90% points. Its count includes its share of the bonds, so a formally empty shell has one too.", "Energies are from the Fermi level, and states are counted down to −17 eV. A shell may have gaps between its marks, so its centre is a mean and needn't be a level. Weight in a distant band can pull a mark far out, and the centre too.", "Densities of states are of both spins, and are converged to about 5%, except beside narrow peaks and in dips. Those at the Fermi level are averaged over about 0.1 eV, so beside a steep edge they take in its tail.", "The rest of the states lies in shells that aren't named, such as most elements' outer s, or in no orbital, as between the atoms. Most metals' empty p shells aren't projected on, so their neighbours' counts and shares take in part of that weight.", "These states are calculated without spin–orbit coupling, which would split Se 4p and Sn 5p."], "caution": "The crystal's structure or ground state is in some doubt; see the notes after the results.", "values": {"filled_shells": {"Sn 5s": {"electrons_per_atom": 1.9, "centre_eV": -6.6, "lower_mark_eV": -9.6, "upper_mark_eV": -1.4}, "Sn 5p": {"electrons_per_atom": 1.7, "centre_eV": null, "lower_mark_eV": null, "upper_mark_eV": -2.2}, "Se 4p": {"electrons_per_atom": 4.7, "centre_eV": -3.81, "lower_mark_eV": -6.8, "upper_mark_eV": -1.8}}, "states_at_the_fermi_level_per_eV_per_atom": 0.014, "mean_states_per_eV_per_atom_in_ranges_from_the_fermi_level": {"−1.5 to 0 eV": 0.21, "−0.3 to 0 eV": 0.007, "0 to 0.3 eV": 0.061, "0 to 1.5 eV": 0.4}, "shares_at_the_fermi_level_percent": {"Sn 5p": 62, "Se 4p": 13, "Sn 5s": 2, "the rest": 22}, "states_at_the_fermi_level_per_eV_per_atom_of_its_element": {"Sn 5s": 0.001, "Sn 5p": 0.024, "Se 4p": 0.004}}, "structure": {"cell": {"a": 4.149, "c": 40.916}, "sites": [["Mg", "3a", 0, 0, 0], ["Sn", "3b", 0, 0, 0.5], ["Sn", "6c", 0, 0, 0.2528], ["Se", "6c", 0, 0, 0.1234], ["Se", "6c", 0, 0, 0.369]], "relaxed_in": "r²SCAN+rVV10", "starting_structure": "a calculated one from the Alexandria database"}, "ground_state": {"method": "r²SCAN+rVV10", "program": "our DFT code", "energy_above_hull_meV_per_atom": 73, "magnetic_order": "none"}, "notes_on_the_results": {"notes": ["Part of Sn 5p lies far down, among the s bands, which pull its lower mark down to −13.7 eV, and can pull its centre too, which comes out at −5.27 eV, so neither is given as a value.", "Within 1.5 eV of the Fermi level the density of states, per eV and atom and averaged over about 0.1 eV, is highest (0.76) at +1.45 eV. Within 1.5 eV of the Fermi level it is lowest (0.007) at −0.10 eV.", "The remaining notes are on the crystal's structure and ground state.", "The ground state's bands, in r²SCAN+rVV10, touch or overlap only slightly, and that functional can close a real gap."]}, "run_times": {"this_property": ["Our DFT code, r²SCAN+rVV10 single point with density of states (8 atoms, 8×8×8 k-mesh, 18×18×18 k-mesh for the density of states): 37 s on 16 vCPUs (AMD EPYC)."]}}